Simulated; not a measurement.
{"formula": "Pb2PtF8", "space_group": "C2/m", "property": "relaxed structure and formation energy", "method": {"name": "r²SCAN", "program": "dft", "known_error": "On oxides and halides in our tests, it missed measured formation enthalpies by 0.07 eV per atom and volumes by 1% on average. Its competing phases and elements may have used any of our builds. Put on one zero, their energies agreed within 0.13 meV per atom in nine of ten, but about one magnetic run in fifty ended in another state."}, "notes": ["The values with spin–orbit coupling rest on a further run, with no atom moved. All the others leave it out. In our tests on four compounds of Pb, formation energies lay 0.12 eV per atom below measured enthalpies on average without the coupling, and 0.03 below with it.", "The hull is built from a list of measured and predicted phases of these elements, in the same method. Most of those were relaxed by a learned potential and then loosely by DFT, which in a few left the potential's cell as it was.", "In our tests the cohesive energies of 22 transition metals missed by 0.4 eV per atom on average, and a compound carries its elements' errors in proportion.", "Without spin–orbit coupling, which lowers free atoms of Tl, Pb, Bi and Po, the cohesive energy is too high.", "A label such as F1 counts that element's sites, in the structure's order.", "The formation energy is relative to fcc Pb, fcc Pt and F₂ molecules.", "Our list of phases has no other structure of this formula, so none was compared.", "In our tests on compounds of Rh, Ir, Pd, Pt or Au with oxygen or a halogen, the gap in r²SCAN was typically 30 to 50% narrower than HSE06's, which may itself be too wide."], "caution": "Some of these results are doubtful; see the notes after them.", "structure": {"cell": {"a": 11.627, "b": 7.627, "c": 4.756, "beta": 122.13}, "sites": [["Pb", "4i", 0.3427, 0, 0.0271], ["Pt", "2a", 0, 0, 0], ["F", "4i", 0.1202, 0, 0.4784], ["F", "4i", 0.4185, 0, 0.649], ["F", "8j", 0.1195, 0.1793, 0.9965]], "relaxed_in": "r²SCAN", "before_relaxation": {"source": "a calculated one from the Alexandria database", "space_group": "C2/m", "cell": {"a": 10.738, "b": 7.679, "c": 4.763, "beta": 104.61}, "sites": [["Pb", "4i", 0.3498, 0, 0.166], ["Pt", "2a", 0, 0, 0], ["F", "4i", 0.1387, 0, 0.3615], ["F", "4i", 0.4208, 0, 0.6966], ["F", "8j", 0.1083, 0.179, 0.8755]]}}, "values": {"formation_energy_eV_per_atom": -2.142, "energy_above_hull_meV_per_atom": 8, "cohesive_energy_eV_per_atom": 3.81, "band_gap_eV": 2.14, "gap_is_direct": false, "least_direct_gap_eV": 2.37, "density_g_per_cm3": 7.08, "volume_Å3_per_atom": 16.23, "magnetic_order": "none", "formation_energy_with_spin_orbit_eV_per_atom": -2.086, "band_gap_with_spin_orbit_eV": 2.04, "least_direct_gap_with_spin_orbit_eV": 2.21, "dimensions_of_bonding": 3, "is_polar": false, "nearest_neighbours_Å": {"Pt–F": 1.94, "Pb–F": 2.35}, "neighbours": {"Pb": "8 F at 2.35 to 2.87 Å", "Pt": "6 F (2 at 1.94 and 4 at 1.96 Å) [PtF₆ octahedron, angles 86 to 94°]", "F1": "1 Pt at 1.94 Å and 1 Pb at 2.51 Å (Pt–F–Pb 157°)", "F2": "3 Pb (1 at 2.35, 1 at 2.39 and 1 at 2.60 Å)", "F3": "1 Pt at 1.96 Å and 2 Pb at 2.50 and 2.87 Å"}, "shortest_distances_of_other_pairs_Å": {"Pb–Pb": 3.8, "Pb–Pt": 3.92}, "lowest_mixture_of_other_formulas": [{"formula": "PbPtF6", "space_group": "R-3", "share_of_atoms": 0.727, "formation_energy_eV_per_atom": -1.997, "structure_is_from": "our own calculations"}, {"formula": "PbF2", "space_group": "Fm-3m", "share_of_atoms": 0.273, "formation_energy_eV_per_atom": -2.557, "structure_is_from": "the Materials Project"}], "energy_above_that_mixture_meV_per_atom": 8}, "notes_on_the_results": {"notes": ["DFT reaches this structure both by itself and after a learned potential has taken the relaxation's first steps. No distortion of lower symmetry was looked for, except any that an order of spins or orbitals brings, so the crystal may be unstable against one.", "The crystal's relaxation moved far from the starting structure.", "Through its 8 F, Pb shares edges with 4 Pb and 1 Pt, and corners with 2 Pb and 3 Pt. Through its 6 F, Pt shares edges with 2 Pb, and corners with 6 Pb.", "No moments survive from a start with parallel spins.", "The band gap is indirect, from the zone-boundary point k = (1, 0, −0.5) to the zone-boundary point k = (0, 0, 0.5). The least direct gap lies at the zone-boundary point k = (0, 0, 0.5). Here k is in the reciprocal axes of the conventional cell."]}, "run_times": {"relaxation_and_ground_state": ["The learned potential PET-MAD, first guess at the structure, which DFT may not use (11 atoms): 13 s on 4 vCPUs (AMD EPYC).", "r²SCAN single point, 3 runs (11 atoms): from 10 s (32 k-points) to 24 s (60 k-points, spin-polarised) on 4 vCPUs (Intel Xeon), summing to 57 s.", "r²SCAN relaxation, 3 runs (11 atoms): from 16 s (32 k-points, 6 steps) to 35 s (32 k-points, 12 steps) on 4 vCPUs (Intel Xeon), summing to 83 s.", "r²SCAN relaxation (11 atoms, 224 k-points, 2 steps): 11 s on 16 vCPUs (Intel Xeon).", "r²SCAN single point with band energies, 2 runs (11 atoms, 60 k-points): 13 s (bands at 21 k-points) and 23 s (bands at 91 k-points) on 4 vCPUs (Intel Xeon).", "r²SCAN+SOC single point with band energies (11 atoms, 32 k-points, bands at 12 k-points): 10 s on 16 vCPUs (Intel Xeon).", "Together these used 18 vCPU-minutes."]}}